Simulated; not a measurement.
{"capacitor": "A film of tetragonal (P4mm) KNbO₃ (001), 17 cation planes thick, ending in NbO₂, at the polar bulk's lattice, between TiC(001) electrodes", "model": "It's a periodic stack at 0 K, which starts as one domain with abrupt, coherent interfaces, though the search may move their outermost anions. One slab of the electrode joins the film's top to the next image's bottom, which shorts the capacitor. The cell's area is 15.8 Å², each plane has 1 of the film's cations, and the electrodes are strained onto it. All but three planes at each face of the film move sideways as one, so in its middle the octahedra can't tilt, nor the film polarise in its plane. Each electrode is centred on the fourfold axis of a simple perovskite's cell, and the stack is held to whatever symmetry it has.", "method": "Plane-wave PAW DFT in VASP 6.6.1 at 520 eV, with 6 irreducible k-points, Gaussian smearing of 0.15 eV and no spin. For each face the learned potential PET-MAD proposed structures, from the registries that keep a simple perovskite's fourfold axis, at one orientation of the electrode. The whole stack's atoms and its third cell vector were then relaxed in r²SCAN+rVV10, with PET-MAD proposing the steps. Every other method is a single point on that structure. A barrier is the distance from the Fermi level to the film's band edge, extrapolated to its outermost cations along the straight line of the electrostatic potential at its middle's atoms, whose slope is the field. In a polar (001) fluorite that line is fitted with a tail from each face, which falls to 31% a plane, so its field is the one that the middle would have without the faces' distortions. r²SCAN+rVV10's edges are those of a crystal that repeats the film's middle, on a Γ-centred mesh and without spin–orbit coupling. Each other method's edges are those, moved by its difference from r²SCAN+rVV10 in the bulk. r²SCAN+rVV10, PBEsol, LDA and RPBE, whose gaps are too small, are each self-consistent in the whole stack, as is TASK, whose gap is wider. The values with HSE06's edges keep r²SCAN+rVV10's potential and Fermi level in the stack. The polarisation is the Berry phase of the crystal that repeats the middle, and the displacement field adds the electrons' response to the film's field, by PBEsol's optical permittivity. A layer's offset is null where it lacks a fifth or more of the bulk's anions. A contact is a pair within 1.2 times the sum of its covalent radii, and isn't a bond where anions lie between two metals.", "known_errors": "These ideal interfaces miss our marks against measured ones, which are rough, oxidised and full of defects. Our 52 barriers with HSE06's edges are a mean of 0.6 eV (28%) off, counting three that we couldn't calculate as wholly wrong, and their changes between electrodes 0.47 eV (94%), with 71% of signs right. In GaN the Fermi level always came out too near the valence band, by up to 1.2 eV. In our own tests, HSE06 in the whole stack differed from its edges alone by a mean of 0.15 eV, and by up to 0.7 (25%). An electrode twice as thick moved two stacks' barriers by up to 0.07 eV (3%), and Quantum ESPRESSO matched VASP's PBEsol barriers to a mean of 0.01 eV (under 1%). The barriers' changes on switching also miss our mark. Eight are a mean of 0.7 eV (130%) from measured ones, which is worse than guessing no change. SrRuO₃'s screening length on BaTiO₃ is 2.1 and 3.4 times two measured ones. An electrode twice as thick moved two stacks' changes by 0.05 eV (14 and 10%). Faces of nearly the same energy can have very different barriers, and the search can miss a lower one. Between HfO₂, Hf₀.₅Zr₀.₅O₂ and ZrO₂ on one electrode, beyond the usual shift between those films, 30% of the barriers differed by over 0.25 eV (14% of their mean), and the worst by 2.5 eV, which can reverse the change on switching. So such a difference may come from the face that was found, and not from the film or electrode.", "numerical_checks": "The relaxation took 10 DFT points, and left a largest force of 0.011 eV/Å. A single point with spin ended with no moment over 0.05 µB. A finer k-mesh moves PBEsol's barriers by up to 0.120 eV (7.8% of its gap), and the voltage across the film from -0.353 to -0.384 V (by 9%).", "doubts": ["The electrode is strained by up to 8.1%.", "Some of these results are doubtful; see the notes after them."], "the_film's_bulk": {"lattice": "stress-free", "atoms_in_its_cell": 5, "that_cell's_r²SCAN+rVV10_edges_A": [3.97, 3.97, 4.063], "angles_deg": [90.0, 90.0, 90.0], "gaps_eV": {"r²SCAN+rVV10": 1.98, "PBEsol": 1.55, "LDA": 1.53, "RPBE": 1.64, "TASK": 2.44, "HSE06": 2.91}, "the_polar_phase's_r²SCAN+rVV10_polarisation_across_the_film_uC_per_cm2": 37.8, "its_PBEsol_optical_permittivity": 5.02}, "the_electrodes": {"crystal": "rock-salt TiC", "face": "TiC(001)", "r²SCAN+rVV10_bulk_a_b_c_A": [4.319, 4.319, 4.319], "principal_strains_to_fit_the_film_percent": [-8.1, -8.1], "atomic_planes": 5, "atoms_in_its_first_plane": {"Ti": 2, "C": 2}}, "on_switching": {"about": "The downward state is the upward one inverted. Each electrode keeps one registry in both polarities, but its bonding can change. The effective screening length is ε₀ times the barrier's change over the displacement field's, and is negative where that bonding outweighs the imperfect screening.", "either_electrode": {"electron_barrier_with_the_polarisation_pointing_away_less_towards_it_eV": {"the_methods_agree_in_sign": "yes", "PBEsol_on_a_finer_k-mesh": 0.38}}}, "polarised_upwards": {"outcome": "It stays polar, with 80% of the bulk's polarisation across its middle.", "between_the_outermost_cation_planes_A": 32.22, "barriers_at_the_bottom_and_top_eV": {"r²SCAN+rVV10": {"for_electrons": [-0.07, -0.47], "for_holes": [2.05, 2.44]}, "PBEsol": {"for_electrons": [-0.12, -0.48], "for_holes": [1.67, 2.02]}, "LDA": {"for_electrons": [-0.13, -0.48], "for_holes": [1.65, 2.0]}, "RPBE": {"for_electrons": [-0.1, -0.47], "for_holes": [1.74, 2.11]}, "TASK": {"for_electrons": [-0.02, -0.47], "for_holes": [2.46, 2.9]}, "PBEsol_on_a_finer_k-mesh": {"for_electrons": [0.0, -0.39], "for_holes": [1.55, 1.93]}}, "r²SCAN+rVV10_in_the_middle": {"upward_polarisation_of_its_structure_at_no_field_uC_per_cm2": 30.3, "upward_displacement_field_uC_per_cm2": 29.8, "strain_across_the_film_percent": -0.5}, "r²SCAN+rVV10_cation_planes_from_the_bottom": {"height_A": [0.0, 1.98, 4.06, 6.02, 8.1, 10.06, 12.14, 14.1, 16.18, 18.14, 20.21, 22.17, 24.23, 26.2, 28.23, 30.21, 32.22], "cations'_offset_above_their_layer's_anions_A": [0.16, 0.08, 0.14, 0.08, 0.14, 0.08, 0.14, 0.08, 0.13, 0.08, 0.12, 0.07, 0.1, 0.05, 0.06, 0.04, -0.04], "that_offset_in_the_bulk_A": [0.16, 0.11, 0.16, 0.11, 0.16, 0.11, 0.16, 0.11, 0.16, 0.11, 0.16, 0.11, 0.16, 0.11, 0.16, 0.11, 0.16], "states_at_the_Fermi_level_per_eV_and_cation": [0.11, 0.0013, 0.01, 0.00022, 0.013, 0.00044, 0.041, 0.0011, 0.11, 0.0024, 0.23, 0.0045, 0.4, 0.0065, 0.49, 0.006, 0.26], "cations'_mean_Bader_charge_e": [2.72, 0.83, 2.85, 0.83, 2.85, 0.83, 2.85, 0.83, 2.85, 0.83, 2.85, 0.83, 2.84, 0.83, 2.83, 0.83, 2.61]}, "r²SCAN+rVV10_interfaces": {"bottom": {"outermost_cations_to_the_electrode's_first_plane_A": 2.35, "that_plane's_buckling_A": 0.24, "outermost_non-metals'_heights_beyond_those_cations_A": {"O": [0.16, 0.16]}, "contacts_from_the_film_to_the_electrode": [{"pair": "O–Ti", "per_nm2": 12.7, "shortest_and_mean_A": [2.21, 2.21]}, {"pair": "Nb–C", "per_nm2": 6.3, "shortest_and_mean_A": [2.22, 2.22]}, {"pair": "Nb–Ti", "per_nm2": 25.4, "shortest_and_mean_A": [3.09, 3.09]}], "Bader_charge_of_the_electrode's_nearer_half_e_per_nm2": 0.88, "outermost_non-metals'_mean_Bader_charges_e": {"O": -1.25}, "search": "Of 4 structures relaxed on PET-MAD, no other was distinct and low enough to try in DFT."}, "top": {"outermost_cations_to_the_electrode's_first_plane_A": 2.25, "that_plane's_buckling_A": 0.2, "outermost_non-metals'_heights_beyond_those_cations_A": {"O": [0.04, 0.04]}, "contacts_from_the_film_to_the_electrode": [{"pair": "Nb–C", "per_nm2": 6.3, "shortest_and_mean_A": [2.14, 2.14]}, {"pair": "O–Ti", "per_nm2": 12.7, "shortest_and_mean_A": [2.22, 2.22]}, {"pair": "Nb–Ti", "per_nm2": 25.4, "shortest_and_mean_A": [3.01, 3.01]}], "Bader_charge_of_the_electrode's_nearer_half_e_per_nm2": 0.23, "outermost_non-metals'_mean_Bader_charges_e": {"O": -1.25}, "search": "Of 4 structures relaxed on PET-MAD, no other was distinct and low enough to try in DFT."}}, "r²SCAN+rVV10_structure": {"formula": "Nb9O26K8Ti10C10", "cell_A": [[3.97, 0.0, 0.0], [0.0, 3.97, 0.0], [0.0, 0.0, 45.83]], "atoms_x_y_z_A": "Ti 1.98 1.98 -4.67; Ti 0.00 0.00 -4.61; C 1.98 0.00 -4.60; C 0.00 1.98 -4.60; C 0.00 0.00 -2.46; Ti 1.98 0.00 -2.36; Ti 0.00 1.98 -2.36; C 1.98 1.98 -2.22; O 1.98 0.00 -0.16; O 0.00 1.98 -0.16; Nb 1.98 1.98 0.00; O 1.98 1.98 1.90; K 0.00 0.00 1.98; O 1.98 0.00 3.92; O 0.00 1.98 3.92; Nb 1.98 1.98 4.06; O 1.98 1.98 5.93; K 0.00 0.00 6.02; O 1.98 0.00 7.96; O 0.00 1.98 7.96; Nb 1.98 1.98 8.10; O 1.98 1.98 9.97; K 0.00 0.00 10.06; O 1.98 0.00 12.00; O 0.00 1.98 12.00; Nb 1.98 1.98 12.14; O 1.98 1.98 14.02; K 0.00 0.00 14.10; O 1.98 0.00 16.05; O 0.00 1.98 16.05; Nb 1.98 1.98 16.18; O 1.98 1.98 18.06; K 0.00 0.00 18.14; O 1.98 0.00 20.09; O 0.00 1.98 20.09; Nb 1.98 1.98 20.21; O 1.98 1.98 22.10; K 0.00 0.00 22.17; O 1.98 0.00 24.13; O 0.00 1.98 24.13; Nb 1.98 1.98 24.23; O 1.98 1.98 26.14; K 0.00 0.00 26.20; O 1.98 0.00 28.17; O 0.00 1.98 28.17; Nb 1.98 1.98 28.23; O 1.98 1.98 30.18; K 0.00 0.00 30.21; Nb 1.98 1.98 32.22; O 1.98 0.00 32.26; O 0.00 1.98 32.26; C 1.98 1.98 34.36; Ti 1.98 0.00 34.48; Ti 0.00 1.98 34.48; C 0.00 0.00 34.56; C 1.98 0.00 36.72; Ti 0.00 0.00 36.72; C 0.00 1.98 36.72; Ti 1.98 1.98 36.73; Ti 1.98 0.00 38.95; Ti 0.00 1.98 38.95; C 0.00 0.00 38.97; C 1.98 1.98 38.98"}}, "notes_on_the_results": {"doubts": ["In this stack, a finer k-mesh moves PBEsol's barriers by up to 0.120 eV (7.8% of its gap), and the voltage across the film from -0.353 to -0.384 V (by 9%).", "In this stack, in r²SCAN+rVV10 a band edge at a face is past the Fermi level, so carriers have spilled into the film and fill its middle. "]}, "run_times": ["r²SCAN+rVV10 relaxation of the film's bulk crystal in VASP (5 atoms): 540 s on 32 vCPUs (AMD EPYC).", "r²SCAN+rVV10, PBEsol, LDA, RPBE, TASK band edges of the film's bulk crystal in VASP (5 atoms): 44 s on 32 vCPUs (AMD EPYC).", "HSE06 band edges of the film's bulk crystal in VASP (5 atoms): 736 s on 32 vCPUs (AMD EPYC).", "r²SCAN+rVV10 Berry phases and PBEsol optical permittivity of the film's bulk crystal in VASP (5 atoms): 486 s on 32 vCPUs (AMD EPYC).", "r²SCAN+rVV10 relaxation of an electrode's bulk crystal in VASP (8 atoms): 642 s on 16 vCPUs (AMD EPYC).", "search for an interface's structure with the learned potential PET-MAD, 2 runs (38 atoms): 49 to 52 s each on 8 vCPUs (AMD EPYC, Intel Xeon).", "first relaxation of a capacitor with the learned potential PET-MAD (63 atoms): 24 s on 8 vCPUs (Intel Xeon).", "r²SCAN+rVV10 relaxation of a capacitor in VASP, with steps from PET-MAD, 2 runs (63 atoms): 849 to 1,816 s each on 32 vCPUs (Intel Xeon).", "r²SCAN+rVV10 single point of a capacitor in VASP, with Bader charges by critic2, 2 runs (63 atoms): 439 to 481 s each on 32 vCPUs (AMD EPYC).", "PBEsol, LDA, RPBE single points of a capacitor in VASP (63 atoms): 291 s on 32 vCPUs (AMD EPYC).", "PBEsol single point of a capacitor in VASP (63 atoms): 383 s on 32 vCPUs (Intel Xeon).", "r²SCAN+rVV10 single point of a capacitor with spin in VASP (63 atoms): 832 s on 32 vCPUs (Intel Xeon).", "TASK single point of a capacitor in VASP (63 atoms): 406 s on 32 vCPUs (AMD EPYC).", "r²SCAN+rVV10 band edges and Berry phase of a crystal that repeats the film's middle in VASP (5 atoms): 77 s on 32 vCPUs (AMD EPYC)."]}